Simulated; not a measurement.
{"formula": "Hf(H2PO4)(PO4)·2H2O", "space_group": "P2_1", "property": "relaxed structure and formation energy", "method": {"name": "r²SCAN+rVV10", "program": "dft", "known_error": "On layered crystals in our tests, it missed measured formation enthalpies by 0.08 eV per atom and volumes by 1.9% on average. Its competing phases and elements may have used any of our builds. Put on one zero, their energies agreed within 0.13 meV per atom in nine of ten, but about one magnetic run in fifty ended in another state."}, "notes": ["The values with spin–orbit coupling rest on a further run, with no atom moved. All the others leave it out.", "The hull is built from a list of measured and predicted phases of these elements, in the same method. Most of those were relaxed by a learned potential and then loosely by DFT, which in a few left the potential's cell as it was.", "In our tests the cohesive energies of 22 transition metals missed by 0.4 eV per atom on average, and a compound carries its elements' errors in proportion.", "The formation energy leaves out zero-point energy, which matters with so much hydrogen.", "A label such as H1 counts that element's sites, in the structure's order.", "The formation energy is relative to hcp Hf, H₂ molecules, black P (measured enthalpies usually start from red P or else from white P, which lies higher) and O₂ molecules.", "Our list of phases has no other structure of this formula, so none was compared.", "The gap in r²SCAN+rVV10 is typically 20 to 30% too narrow, by our tests."], "structure": {"cell": {"a": 5.355, "b": 6.568, "c": 12.217, "beta": 100.97}, "sites": [["Hf", "2a", 0.1819, -0.0028, 0.3701], ["H", "2a", -0.0567, 0.1453, 0.9717], ["H", "2a", 0.0057, 0.0756, 0.0953], ["H", "2a", 0.1091, 0.4045, 0.1289], ["H", "2a", 0.168, 0.5719, 0.2223], ["H", "2a", 0.3554, 0.074, 0.0399], ["H", "2a", 0.5158, 0.9059, 0.8141], ["P", "2a", 0.2453, 0.4961, 0.4421], ["P", "2a", 0.3802, 0.5879, 0.8069], ["O", "2a", 0.0827, 0.5003, 0.5322], ["O", "2a", 0.1129, 0.5022, 0.7727], ["O", "2a", 0.0661, 0.1637, 0.0418], ["O", "2a", 0.1855, 0.6821, 0.3651], ["O", "2a", 0.186, 0.3077, 0.3689], ["O", "2a", 0.2131, 0.5244, 0.1529], ["O", "2a", 0.3548, 0.8238, 0.7952], ["O", "2a", 0.4655, 0.5287, 0.9324], ["O", "2a", 0.4298, 0.0042, 0.259], ["O", "2a", 0.4733, -0.0029, 0.5027]], "relaxed_in": "r²SCAN+rVV10", "before_relaxation": {"source": "a calculated one from the Materials Project", "space_group": "P2_1", "cell": {"a": 5.414, "b": 6.636, "c": 12.531, "beta": 98.93}, "sites": [["Hf", "2a", 0.2006, 0, 0.3748], ["H", "2a", 0.0088, 0.1392, 0.9752], ["H", "2a", 0.0478, 0.0789, 0.0986], ["H", "2a", 0.1329, 0.4033, 0.1156], ["H", "2a", 0.1668, 0.5636, 0.2109], ["H", "2a", 0.4038, 0.037, 0.0505], ["H", "2a", 0.4889, 0.8945, 0.8269], ["P", "2a", 0.2401, 0.4995, 0.4417], ["P", "2a", 0.3474, 0.5783, 0.8016], ["O", "2a", 0.0604, 0.5015, 0.5261], ["O", "2a", 0.0792, 0.506, 0.7661], ["O", "2a", 0.1257, 0.1527, 0.0443], ["O", "2a", 0.1948, 0.6861, 0.367], ["O", "2a", 0.1959, 0.31, 0.3709], ["O", "2a", 0.2089, 0.5345, 0.1389], ["O", "2a", 0.3306, 0.8161, 0.8072], ["O", "2a", 0.4226, 0.4897, 0.9188], ["O", "2a", 0.4625, 0.0119, 0.2692], ["O", "2a", 0.4875, 0.0012, 0.4995]]}}, "values": {"formation_energy_eV_per_atom": -2.034, "energy_above_hull_meV_per_atom": 12, "cohesive_energy_eV_per_atom": 5.0, "band_gap_eV": 6.05, "gap_is_direct": false, "least_direct_gap_eV": 6.06, "density_g_per_cm3": 3.2, "volume_Å3_per_atom": 11.1, "magnetic_order": "none", "formation_energy_with_spin_orbit_eV_per_atom": -2.033, "band_gap_with_spin_orbit_eV": 5.95, "least_direct_gap_with_spin_orbit_eV": 5.95, "dimensions_of_bonding": 2, "is_polar": true, "nearest_neighbours_Å": {"H–O": 0.97, "P–O": 1.52, "Hf–O": 2.02}, "neighbours": {"Hf": "6 O at 2.02 to 2.12 Å [HfO₆ octahedron, angles 86 to 93°]", "H1, H2, H3 and H4": "1 O at 0.97 to 0.98 Å, facing 1 O at 1.78 to 1.90 Å (O–H···O 147 to 163°)", "H5 and H6": "1 O at 1.00 to 1.01 Å, facing 1 O at 1.63 to 1.66 Å (O–H···O 160 to 176°)", "P1 and P2": "4 O at 1.52 to 1.56 Å", "O1, O2, O4, O5, O9 and O10": "1 P at 1.52 to 1.54 Å and 1 Hf at 2.02 to 2.12 Å (P–O–Hf 138 to 170°)", "O3 and O6": "2 H at 0.97 to 0.98 Å (105 to 107° apart)", "O7 and O8": "1 H at 1.00 to 1.01 Å and 1 P at 1.56 Å"}, "lowest_mixture_of_other_formulas": [{"formula": "Hf(HPO4)2·H2O", "space_group": "P2_1/c", "share_of_atoms": 0.842, "formation_energy_eV_per_atom": -2.229, "structure_is_from": "the Materials Project"}, {"formula": "H2O", "space_group": "R-3", "share_of_atoms": 0.158, "formation_energy_eV_per_atom": -1.067, "structure_is_from": "the Materials Project"}], "energy_above_that_mixture_meV_per_atom": 12}, "measured": ["Measured at an unlisted temperature: a = 5.349 Å, b = 6.592 Å, c = 12.398 Å and β = 98.54° (Zeitschrift für Kristallographie 216, 326, 2001; COD 8103781). The relaxed volume is 2.4% smaller. Only the cell is compared, since that entry's coordinates are uncertain.", "Measured: volume 11.38 Å³/atom (diffraction)."], "notes_on_the_results": {"notes": ["DFT reaches this structure both by itself and after a learned potential has taken the relaxation's first steps. No distortion of lower symmetry was looked for, except any that an order of spins or orbitals brings, so the crystal may be unstable against one.", "Through its 6 O, Hf shares corners with 6 P. Through its 4 O, P1 shares corners with 4 Hf. Through its 4 O, P2 shares corners with 2 Hf.", "The strongest bonds, judged by their lengths, form layers and separate H₂O groups, and the shortest contact between those is H–O at 1.63 Å. Between atoms other than H it is O–O at 2.62 Å.", "The relaxed crystal is itself among the listed phases, one from the Materials Project, and the Materials Project or the COD lists a sample in its space group.", "No moments survive from a start with parallel spins.", "The band gap is indirect, from the zone-boundary point k = (0, 0, 0.5) to a point near k = (0, 0.27, 0.5). At their nearest, the two edges' k-points lie 0.26 Å⁻¹ apart. The least direct gap lies at Γ. Here k is in the reciprocal axes of the conventional cell."]}, "run_times": {"relaxation_and_ground_state": ["The learned potential PET-MAD, first guess at the structure, which DFT may not use (38 atoms): 15 s on 4 vCPUs (Intel Xeon).", "r²SCAN+rVV10 single point, 2 runs (38 atoms, 24 k-points, spin-polarised): 13 to 14 s each on 16 vCPUs (AMD EPYC).", "r²SCAN+rVV10 single point (38 atoms, 16 k-points): 30 s on 4 vCPUs (AMD EPYC).", "r²SCAN+rVV10 relaxation, 4 runs (38 atoms): from 11 s (16 k-points, 3 steps) to 35 s (24 k-points, 11 steps) on 16 vCPUs (AMD EPYC), summing to 98 s.", "r²SCAN+rVV10 single point with band energies, 2 runs (38 atoms, 24 k-points): 18 s (bands at 21 k-points) and 35 s (bands at 75 k-points) on 16 vCPUs (AMD EPYC).", "r²SCAN+rVV10+SOC single point with band energies (38 atoms, 16 k-points, bands at 12 k-points): 36 s on 16 vCPUs (AMD EPYC).", "Together these used 60 vCPU-minutes."]}}